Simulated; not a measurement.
{"formula": "MgCr4S8", "space_group": "F-43m", "property": "Bader charges", "method": {"name": "r²SCAN, with Bader's analysis of the density", "program": "our DFT code", "known_error": "In our tests on over 100 crystals, our DFT code's and VASP's mean charges of an element differed by 0.01 e in the median, and by about 0.3 e at most, in perchlorates, where our DFT code's match a calculation with all the electrons."}, "notes": ["Sites are numbered by element in the order of the structure's list, and are given only where an element's atoms differ by 0.05 e or more.", "A Bader charge is not an oxidation state: in a salt it's usually smaller, and in an alloy it also counts how the atoms share the space.", "Our own script averages the atoms' charges, and gives any maximum of the density on a bond between two like atoms of a non-metal or metalloid to those atoms.", "Electrons between the atoms, as in an electride, count as an atom's unless the density has a maximum there.", "The remaining notes are on the crystal's structure and ground state.", "Without a U, r²SCAN can turn an insulating sulfide or selenide with moments into a metal, as r²SCAN did GaV₄S₈ in our tests, though most such metals had no gap in HSE06 either.", "r²SCAN can give a metal moments that are too large, or that the real one lacks, and can choose the wrong order."], "caution": "The crystal's structure or ground state is in some doubt; see the notes after the results.", "structure": {"cell": {"a": 9.926}, "sites": [["Mg", "4a", 0, 0, 0], ["Cr", "16e", 0.3817, 0.3817, 0.3817], ["S", "16e", 0.1383, 0.1383, 0.1383], ["S", "16e", 0.6197, 0.6197, 0.6197]], "relaxed_in": "r²SCAN", "starting_structure": "a calculated one from the Materials Project"}, "values": {"mean_charges_e": {"Mg": 1.67, "Cr": 1.41, "S": -0.91}, "charges_of_unlike_sites_e": {"S1": -1.04, "S2": -0.79}, "mean_basin_volumes_Å3": {"Mg": 6.1, "Cr": 9.5, "S": 25.0}}, "ground_state": {"method": "r²SCAN", "program": "our DFT code", "energy_above_hull_meV_per_atom": 81, "magnetic_order": "ferromagnetic"}, "notes_on_the_results": {"notes": ["The remaining notes are on the crystal's structure and ground state.", "The Cr ions lie on a symmetry axis and, by a rough count from the net moment, may have their d level partly filled, and no run started from a Jahn–Teller distortion that alternates from ion to ion. So r²SCAN could have missed a gap that needs such a distortion, or an order of the orbitals or charges."]}, "run_times": {"this_property": ["Our DFT code, r²SCAN single point with Bader charges (13 atoms, 7×7×7 k-mesh, spin-polarised): 1.8 min on 4 vCPUs (Intel Xeon)."]}}